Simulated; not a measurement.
{"material": "amorphous Fe₆₅Zr₂₀Co₉Si₆", "nominal_atomic_percent": {"Co": 9.0, "Fe": 65.0, "Si": 6.0, "Zr": 20.0}, "how_its_cells_were_made": "The learned potential PET-OMat-S 1.0 cooled 4 melts of about 100 atoms (starting temperature 1900 to 2200 K) at 20 to 24 K/ps, with its pressure corrected to DFT's, to 45% of their starting temperature, and then to 300 K in a few ps. VASP, in r²SCAN at one k-point, with collinear spin from a ferromagnetic start, then relaxed each glass's atoms and volume at 0 K. So fast a quench leaves more disorder than a real glass has, and the composition may really crystallise or unmix.", "cell": "Number 2 of 4. One cell's values scatter about the glass's.", "atoms_in_the_cell": {"Co": 10, "Fe": 66, "Si": 6, "Zr": 20}, "structure": {"method": "A learned potential's quench, relaxed in r²SCAN by VASP.", "cubic_cell_side_angstrom": 11.231, "positions_angstrom": {"Co": [[9.74, 2.57, 0.51], [0.68, 6.3, 10.52], [10.26, 0.84, 8.07], [8.24, 0.51, 3.64], [7.63, 8.88, 7.26], [9.43, 5.26, 8.84], [5.03, 3.0, 2.18], [1.77, 6.41, 4.45], [2.47, 8.53, 3.53], [8.11, 6.62, 1.79]], "Fe": [[4.22, 4.82, 0.88], [8.15, 11.19, 7.97], [2.88, 11.2, 7.23], [10.2, 3.02, 9.12], [1.32, 8.9, 7.35], [6.77, 0.04, 10.5], [0.2, 3.69, 2.04], [4.49, 7.71, 4.35], [8.57, 1.53, 9.91], [5.67, 6.91, 0.71], [9.11, 7.96, 5.83], [8.89, 4.4, 2.52], [7.66, 6.58, 10.49], [2.09, 11.14, 4.79], [5.16, 9.59, 10.65], [9.8, 10.28, 9.73], [5.89, 1.06, 3.49], [9.21, 4.04, 4.92], [4.94, 3.12, 5.04], [2.88, 7.25, 6.24], [2.51, 2.1, 5.63], [2.86, 4.57, 9.59], [6.77, 4.64, 0.7], [7.53, 3.88, 9.71], [10.79, 0.08, 3.82], [3.43, 8.89, 8.48], [4.23, 6.19, 8.11], [6.79, 7.23, 5.09], [2.16, 1.01, 10.93], [1.82, 5.21, 0.99], [2.56, 2.61, 1.41], [3.58, 1.57, 3.39], [4.34, 1.98, 7.47], [4.52, 0.58, 5.49], [1.21, 10.73, 9.01], [3.66, 9.48, 5.79], [0.32, 1.29, 1.42], [2.79, 9.84, 10.87], [7.26, 8.72, 0.64], [4.39, 10.32, 3.48], [1.58, 8.15, 1.1], [11.01, 1.1, 10.33], [8.5, 3.55, 7.45], [4.2, 8.9, 1.53], [3.83, 0.26, 9.49], [9.99, 7.46, 8.73], [1.77, 6.71, 8.32], [4.57, 0.44, 0.99], [0.9, 8.5, 9.76], [0.52, 4.75, 8.78], [0.45, 10.26, 0.14], [5.75, 7.77, 9.3], [6.54, 10.54, 1.98], [0.38, 4.27, 4.36], [4.9, 5.67, 5.77], [3.33, 6.73, 2.26], [11.2, 9.39, 2.34], [5.31, 8.0, 6.8], [9.79, 2.2, 3.08], [0.95, 3.32, 10.87], [7.07, 4.64, 5.53], [10.17, 9.46, 7.51], [7.24, 3.07, 3.61], [5.67, 3.98, 7.65], [9.28, 10.77, 5.66], [7.78, 9.05, 9.55]], "Si": [[5.51, 5.35, 9.94], [6.6, 1.86, 8.58], [8.67, 6.2, 4.18], [1.17, 1.99, 3.56], [0.52, 11.09, 6.6], [6.2, 8.22, 2.77]], "Zr": [[2.9, 4.31, 3.51], [7.27, 6.21, 7.71], [7.24, 2.05, 1.2], [9.77, 4.97, 0.06], [2.58, 4.52, 6.69], [2.18, 10.84, 2.13], [4.71, 2.71, 10.43], [1.62, 2.11, 8.41], [11.11, 6.44, 2.74], [10.76, 2.29, 5.9], [9.2, 11.07, 1.07], [7.24, 1.7, 5.93], [5.93, 5.43, 3.13], [10.75, 5.91, 6.42], [5.58, 10.53, 7.91], [0.34, 8.82, 4.94], [8.82, 8.92, 3.29], [9.93, 8.06, 0.26], [6.55, 9.92, 4.99], [3.35, 7.11, 10.62]]}}, "density": {"method": "The volume that VASP's r²SCAN gave after the learned potential's quench.", "known_error": "Against 31 measured amorphous metals it was 3% high on average, and its root-mean-square error in a change was 9%.", "g_per_cm3": 7.35}}